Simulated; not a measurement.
{"conductor": "Nb (bcc)", "boundary": "Σ41 (910)[001] symmetric tilt boundary", "disorientation_deg": 12.7, "series": ["The resistance of grain boundaries in Nb (bcc): symmetric tilt about [001]", "The resistance of the Σ41 (910)[001] symmetric tilt boundary in cubic conductors"], "method": "Landauer transmission at zero bias between two semi-infinite perfect crystals, from plane-wave PAW DFT in our DFT code, in r²SCAN, PBEsol and LAK (the meta-GGA of Lebeda, Aschebrock and Kümmel), all on one structure. The junction's potential comes from a slab of 150 atoms, with about 15 Å or more of each crystal, k-points that span 38 Å or more, a Gaussian smearing of 0.1 eV and no search for lower electronic states. Each crystal's potential comes from a bulk run of its own. The plane waves fade out smoothly around 330 eV in r²SCAN, 300 eV in PBEsol and 570 eV in LAK. The conductance per area, G, is averaged over the electrons' energies at 300 K, with the atoms at rest, and is summed over 306 inequivalent k-points in r²SCAN, which the program refined. With G₁ and G₂ the perfect crystals' ballistic conductances, the specific resistance is 1/G − (1/G₁ + 1/G₂)/2, a formula that takes the arriving electrons' directions to be randomised. 1 fΩ m² is 10⁻¹⁵ Ω m². In r²SCAN, PBEsol and LAK we left out the program's second self-consistent run, at 300 K and on refined k-points.", "structure_found_by": "The clean boundary is flat, ordered and at 0 K. 5,775 trials on interatomic potentials, ranked by the learned potential PET-MAD, proposed its forms. r²SCAN relaxed the best in a periodic bicrystal, whose boundaries are about 13 Å apart, and this is the lowest that ended soundly, or the simplest that ties with it. It was then set between two perfect crystals at r²SCAN's lattice, which were held at the offset of that bicrystal's grains, and r²SCAN relaxed the 25 Å between them again, in a slab with about 7 Å or more of each.", "tests": "On 15 ordered grain boundaries in 11 conductors, 25 Å of each crystal in the slab changed the resistance by at most 0.5%. Relaxing a region about 10 Å thicker around each of those boundaries changed its resistance by at most 2%. As a second code, SIESTA with TBtrans repeated 200 of our smaller ordered boundaries in PBEsol, on the same structures and by the same formula. Of those, 95 had a guest, and 183 were drawn at random. It gave no result on 2 more. Our DFT code's whole resistance differed from SIESTA's by a median 1.3%, and by at most 20%.", "lab_check": "This method missed its lab check. As a share of what measured polycrystals show for each boundary crossed, which is itself uncertain by up to twofold, the median resistance of clean coincidence boundaries was about 90% in Al, 20% in Cu and 20% in Ni. Against less certain measurements it was about 50% in Au and 80% in Mo. Aluminium's coherent twin resisted 9 times as much as in its one measurement, in each of two programs. Earlier studies by this method missed too, as real boundaries in bulk metals resisted more than the calculated ones.", "doubts": ["Some of these results are doubtful; see the notes after them."], "results": {"r²SCAN": {"specific_resistance_fOhm_m2": 0.385, "conductance_per_fOhm_m2": 1.109, "perfect_crystal's_ballistic_conductance_per_fOhm_m2": 1.94, "percent_of_channels_reflected": 42.7, "program's_estimate_of_the_k_sum's_error_in_the_conductance_percent": 0.8}, "PBEsol": {"specific_resistance_fOhm_m2": 0.37, "conductance_per_fOhm_m2": 1.133, "perfect_crystal's_ballistic_conductance_per_fOhm_m2": 1.95, "percent_of_channels_reflected": 41.9, "program's_estimate_of_the_k_sum's_error_in_the_conductance_percent": 0.7}, "LAK": {"specific_resistance_fOhm_m2": 0.401, "conductance_per_fOhm_m2": 1.081, "perfect_crystal's_ballistic_conductance_per_fOhm_m2": 1.91, "percent_of_channels_reflected": 43.4, "program's_estimate_of_the_k_sum's_error_in_the_conductance_percent": 0.9}}, "range_across_methods_as_percent_of_their_mean": 8.2, "resistivity_that_one_such_boundary_across_a_line_every_10_nm_would_add_uOhm_cm": {"r²SCAN": 3.85, "PBEsol": 3.7, "LAK": 4.01}, "copper_calculated_likewise": {"boundary": "Σ5 (210)[001] symmetric tilt boundary", "specific_resistance_fOhm_m2": {"r²SCAN": 0.142, "PBEsol": 0.14, "LAK": 0.146}, "this_boundary's_over_that": {"r²SCAN": 2.7, "PBEsol": 2.6, "LAK": 2.7}}, "the_boundary": {"about": "In r²SCAN, for the clean boundary in the periodic bicrystal. A bond joins atoms within 3.99 Å. An atom is disturbed if its neighbours lie, as a root mean square, over a tenth of the shortest bond from their places in either grain. The grains are distorted even in their middles, so the bicrystal's two boundaries interact. ", "lattice_constants_A": [3.303, 3.303, 3.303], "energy_J_m2": 0.681, "excess_volume_A3_per_A2": 0.07, "repeat's_area_A2": 49.4, "the_boundary's_plane_is": "a mirror", "disturbed_atoms_per_nm2": 16.2, "net_bonds_missing_per_nm2": 6.1, "shortest_distances_A": {"bicrystal": {"Nb–Nb": 2.6}, "bulk": {"Nb–Nb": 2.86}}}, "its_electrons": {"method": "r²SCAN", "percent_reflected_at_0.15_eV_below_the_Fermi_level_at_it_and_0.15_eV_above": [47, 43, 40], "least_and_most_Bader_charge_e": {"between_the_crystals": {"Nb": [-0.15, 0.16]}, "in_the_lower_crystal": {"Nb": -0.01}}}, "structure": {"repeat_in_the_plane_A": [[3.3034, 0.0, 0.0], [-1.6517, 14.9569, 0.0]], "lower_crystal": {"fills_the_heights_below_A": 0.765, "vectors_A": [[3.3034, 0.0, 0.0], [1.6517, 14.9569, 0.0], [0.0, -3.2832, 0.3648]], "atoms_A": [["Nb", 0.826, 5.837, 6.784]]}, "atoms_between_A": [["Nb", -0.826, 13.483, 0.947], ["Nb", -0.826, 10.228, 1.343], ["Nb", 2.478, 6.964, 1.674], ["Nb", 2.478, 3.658, 1.993], ["Nb", 2.478, 0.344, 2.376], ["Nb", 0.826, 12.046, 2.83], ["Nb", 0.826, 8.805, 3.18], ["Nb", 0.826, 5.514, 3.447], ["Nb", 0.826, 2.191, 3.78], ["Nb", -0.826, 13.869, 4.262], ["Nb", -0.826, 10.636, 4.714], ["Nb", 2.478, 7.37, 4.966], ["Nb", 2.478, 4.05, 5.194], ["Nb", 2.478, 0.735, 5.622], ["Nb", 0.826, 12.455, 6.192], ["Nb", 0.826, 9.228, 6.529], ["Nb", 0.826, 5.929, 6.681], ["Nb", 0.826, 2.573, 6.957], ["Nb", -0.826, 14.269, 7.566], ["Nb", -0.826, 11.067, 8.097], ["Nb", -0.826, 7.818, 8.252], ["Nb", 2.478, 4.478, 8.372], ["Nb", 2.478, 1.146, 8.864], ["Nb", 0.826, 12.866, 9.57], ["Nb", 0.826, 6.393, 9.921], ["Nb", 0.826, 9.688, 9.889], ["Nb", 0.826, 3.046, 10.11], ["Nb", -0.826, 14.595, 10.851], ["Nb", 2.478, 4.931, 11.554], ["Nb", -0.826, 8.252, 11.561], ["Nb", -0.826, 11.529, 11.555], ["Nb", 2.478, 1.472, 11.908], ["Nb", 0.826, 13.329, 13.204], ["Nb", 0.826, 9.983, 13.204], ["Nb", 0.826, 6.652, 13.204], ["Nb", 0.826, 3.41, 13.204], ["Nb", 2.478, 1.472, 14.5], ["Nb", -0.826, 11.529, 14.852], ["Nb", -0.826, 8.252, 14.847], ["Nb", 2.478, 4.931, 14.854], ["Nb", -0.826, 14.595, 15.556], ["Nb", 0.826, 3.046, 16.298], ["Nb", 0.826, 9.688, 16.518], ["Nb", 0.826, 6.393, 16.486], ["Nb", 0.826, 12.866, 16.838], ["Nb", 2.478, 1.146, 17.543], ["Nb", 2.478, 4.478, 18.035], ["Nb", -0.826, 7.818, 18.156], ["Nb", -0.826, 11.067, 18.311], ["Nb", -0.826, 14.269, 18.842], ["Nb", 0.826, 2.573, 19.451], ["Nb", 0.826, 5.929, 19.727], ["Nb", 0.826, 9.228, 19.878], ["Nb", 0.826, 12.455, 20.216], ["Nb", 2.478, 0.735, 20.786], ["Nb", 2.478, 4.05, 21.213], ["Nb", 2.478, 7.37, 21.441], ["Nb", -0.826, 10.636, 21.694], ["Nb", -0.826, 13.869, 22.145], ["Nb", 0.826, 2.191, 22.628], ["Nb", 0.826, 5.514, 22.961], ["Nb", 0.826, 8.805, 23.227], ["Nb", 0.826, 12.046, 23.578], ["Nb", 2.478, 0.344, 24.031], ["Nb", 2.478, 3.658, 24.415], ["Nb", 2.478, 6.964, 24.734], ["Nb", -0.826, 10.228, 25.065], ["Nb", -0.826, 13.483, 25.461]], "upper_crystal": {"fills_the_heights_above_A": 25.642, "vectors_A": [[-3.3034, 0.0, 0.0], [-1.6517, -14.9569, 0.0], [0.0, 3.2832, 0.3648]], "atoms_A": [["Nb", 0.826, 9.12, 19.988]]}}, "notes_on_the_results": {"doubts": ["The bicrystal in which it was searched was distorted even in its grains' middles, so thicker grains may have another form."]}, "run_times": ["r²SCAN relaxation between two leads, in our DFT code (106 atoms): 284 s on 32 vCPUs (AMD EPYC 9755).", "r²SCAN transmission in our DFT code (150 atoms): 790 s on 32 vCPUs (AMD EPYC).", "PBEsol transmission in our DFT code (150 atoms): 3,567 s on 32 vCPUs (Intel Xeon).", "LAK transmission in our DFT code (150 atoms): 2,670 s on 32 vCPUs (AMD EPYC)."]}